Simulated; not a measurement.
{"formula": "CsCdInBr6", "space_group": "P312", "property": "band gap", "method": {"name": "HSE06, without phonons or spin–orbit coupling, but for the values that name the coupling", "program": "our DFT code", "known_error": "In our tests on 31 oxides and halides of Zn, Cd, Ga, In, Ge, Sn or Sb, HSE06's gap was nearly always narrower than the measured one, by 0.55 eV on average."}, "notes": ["HSE06's band edges were sought on its k-mesh, at points where the ground state's bands lie at or near their edges, and where its own levels pointed to a narrower gap. So a place that symmetry doesn't fix is usually taken from those bands, and is only rough.", "The change that spin–orbit coupling makes to the gap is from HSE06 made self-consistent with it.", "Coordinates of k are in the reciprocal axes of the conventional cell."], "values": {"band_gap_eV": 3.97, "gap_type": "indirect, but nearly direct", "valence_top_at": "near k = (0.22, −0.11, 0.11)", "conduction_bottom_at": "Γ", "least_direct_gap_eV": 3.98, "least_direct_gap_at": "Γ", "band_gap_with_spin_orbit_eV": 3.82, "valence_top_with_spin_orbit_at": "near k = (0, 0, 0.33)", "least_direct_gap_with_spin_orbit_eV": 3.83}, "structure": {"cell": {"a": 6.992, "c": 8.135}, "sites": [["Cs", "1a", 0, 0, 0], ["Cd", "1d", "1/3", "2/3", 0.5], ["In", "1f", "2/3", "1/3", 0.5], ["Br", "6l", 0.3676, 0.0087, 0.6928]], "relaxed_in": "r²SCAN+rVV10", "starting_structure": "a calculated one from the Alexandria database"}, "ground_state": {"method": "r²SCAN+rVV10", "program": "our DFT code", "energy_above_hull_meV_per_atom": 50, "band_gap_eV": 3.31, "magnetic_order": "none"}, "repeats": [{"of": "relaxation and ground state", "report": ["VASP relaxed CsCdInBr₆ again in r²SCAN+rVV10, from our DFT code's structure but with its own starting spins, with VASP's own PAW files and energies of the elements. Our DFT code's values are in brackets.", "It has space group P312, with a = 6.999 Å (6.992 Å), c = 8.129 Å (8.135 Å), and no atom shifted by more than 0.005 Å within the cell.", "Formation energy: −1.246 eV per atom (−1.246).", "Volume: 38.32 Å³ per atom (38.27).", "Gap in HSE06: 3.95 eV (3.97).", "Gap in r²SCAN+rVV10: 3.29 eV (3.31).", "For the gap, VASP ran HSE06 on a coarse k-mesh. Its gap is corrected by the change in our DFT code's from that mesh to the ground state's, which is under 0.01 eV."], "run_times": {"this_calculation": ["The learned potential PET-OMat, finite-difference Hessian to precondition DFT's relaxation, 2 runs (9 atoms): 9 to 10 s each on 4 vCPUs (AMD EPYC).", "Our DFT code, HSE06 single point with band energies (9 atoms, 12 k-points, bands at 2 k-points): 11 s on 16 vCPUs (Intel Xeon)."]}}, {"of": "HSE06 with spin–orbit coupling", "report": ["VASP repeated HSE06 on the ground state's structure, at the same band edges and without spin–orbit coupling, and found a gap of 3.96 eV. It ran on a coarse k-mesh. Its gap is corrected by the change in our DFT code's from that mesh to a finer one, which is under 0.01 eV and is included in that figure. In VASP's own runs at those band edges, the coupling moves the gap by −0.15 eV, to 3.81 eV."], "run_times": {"this_calculation": ["Our DFT code, HSE06 single point with band energies (9 atoms, 12 k-points, bands at 2 k-points): 11 s on 16 vCPUs (Intel Xeon)."]}}], "notes_on_the_results": {"notes": ["At their nearest, the two edges' k-points lie 0.21 Å⁻¹ apart."]}, "run_times": {"this_property": ["Our DFT code, HSE06 single point with band energies, 2 runs (9 atoms, bands at 6 k-points): 14 s (12 k-points) and 44 s (3×3×3 k-mesh) on 16 vCPUs.", "Our DFT code, r²SCAN+SOC single point with band energies (9 atoms, 3×3×3 k-mesh, with a search for the band edges over many further k-points): 6 s on 16 vCPUs (AMD EPYC).", "Our DFT code, HSE06+SOC single point with band energies (9 atoms, 12 k-points, bands at 2 k-points): 1.9 min on 16 vCPUs (Intel Xeon).", "Our DFT code, r²SCAN single point, 2 runs (9 atoms): 5 s (48 k-points) and 20 s (150 k-points) on 4 vCPUs.", "Our DFT code, r²SCAN single point with band energies, 3 runs (9 atoms, 48 k-points): from 7 s (bands at 12 k-points) to 15 s (bands at 21 k-points) on 4 vCPUs, summing to 33 s.", "Together these used 51 vCPU-minutes."]}}